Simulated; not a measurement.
{"formula": "TlIn2PaSe4", "space_group": "P2/m", "property": "electric field gradients and quadrupole couplings", "method": {"name": "r²SCAN+rVV10", "program": "dft", "known_error": "In our tests on 74 crystals, none a known magnet or with a U, 83 quadrupole couplings lay typically 10% from the measured ones, but small ones can be far off, and in four salts with nearly degenerate d orbitals Fe's Mössbauer splittings were mostly 1.6 to 3 times too large."}, "notes": ["The gradients are for atoms at rest. Vzz is the tensor's principal value of largest size. A coupling is the size of eQVzz/h, for the isotope's tabulated quadrupole moment Q (Stone, IAEA, INDC(NDS)-0833, 2021). A site's number counts its element's sites in the structure's order.", "Spin–orbit coupling is left out, which can move the gradients at and beside Tl, In and Pa. In our tests it moved some heavy elements' by next to nothing, and Bi's in Bi₂Se₃ by over half.", "We haven't compared a gradient at Tl with measurement, so the known error doesn't cover it.", "The gradients are those of the magnetic state, whose order, uneven filling of the orbitals or slight distortion can give a site a gradient or an asymmetry that the structure's symmetry forbids. Where it makes a site's atoms differ, the largest is given. An NQR line leaves out the hyperfine field of that order, which would split it.", "The remaining notes are on the crystal's structure and ground state.", "Few compounds of Pa have been made, so a missing competing phase is likelier than usual.", "A partly filled 5f shell has several states in r²SCAN, and a calculation can end in one that is up to 0.1 eV per atom above the lowest, with another gap and another ranking of the magnetic orders.", "r²SCAN puts the filled 5f levels of protactinium too high and the empty ones too low, which can close a gap, and then makes its magnetic order unreliable.", "r²SCAN+rVV10 can give a metal moments that are too large, or that the real one lacks, and can choose the wrong order."], "caution": "Some of these results are doubtful; see the notes after them.", "structure": {"cell": {"a": 7.485, "b": 4.075, "c": 7.889, "beta": 106.81}, "sites": [["Tl", "1a", 0, 0, 0], ["In", "1e", 0.5, 0.5, 0], ["In", "1g", 0.5, 0, 0.5], ["Pa", "1f", 0, 0.5, 0.5], ["Se", "2m", 0.2284, 0, 0.7109], ["Se", "2n", 0.2493, 0.5, 0.2927]], "relaxed_in": "r²SCAN+rVV10", "starting_structure": "a calculated one from the Alexandria database"}, "values": {"sites": {"Tl": {"Vzz_1e21_V_per_m2": -7.15, "asymmetry": 0.34}, "In1": {"Vzz_1e21_V_per_m2": -1.31, "asymmetry": 0.6, "Vzz_axis": "at 42° to its shortest bond (to Se)", "isotope": "115In", "quadrupole_coupling_size_MHz": 24.5, "highest_NQR_line_MHz": 3.97}, "In2": {"Vzz_1e21_V_per_m2": 3.49, "asymmetry": 0.16, "Vzz_axis": "towards a neighbouring Se", "isotope": "115In", "quadrupole_coupling_size_MHz": 65.1, "highest_NQR_line_MHz": 10.8}, "Pa": {"Vzz_1e21_V_per_m2": null}, "Se1": {"Vzz_1e21_V_per_m2": 5.8, "asymmetry": 0.64}, "Se2": {"Vzz_1e21_V_per_m2": -9.87, "asymmetry": 1.0}}}, "ground_state": {"method": "r²SCAN+rVV10", "program": "dft", "energy_above_hull_meV_per_atom": 104, "magnetic_order": "ferromagnetic", "kind_of_order_is_decided_in_this_method": false}, "notes_on_the_results": {"notes": ["In 10²¹ V/m², Vzz comes out as +11.9 (asymmetry 0.70) at Pa. That isn't given as a value, since the f shell may be partly filled, and this calculation can't be relied on for which of its orbitals are filled.", "By Löwdin's projections, In1's p orbital along the axis of Vzz holds 0.32 electrons, and the two across it 0.30 each on average; In2's p orbital along the axis of Vzz holds 0.43 electrons, and the two across it 0.46 each on average. These counts move charge from anions to cations, so they compare only between sites with like neighbours, and to about 0.03 electron. In our tests an imbalance of under 0.2 electron followed the gradient poorly.", "At Tl, Se1 and Se2, a coarser mesh of k-points may change the gradient by up to a quarter, or by 0.04 × 10²¹ V/m² where it is small.", "Where the asymmetry is near 1, Vzz's sign and axis say little.", "The remaining notes are on the crystal's structure and ground state.", "The ground state's moments on protactinium are the spins alone, without the orbital moments that spin–orbit coupling brings. The real moments on protactinium, and their order, may be quite different, or they may vanish.", "The magnetic order is undecided, since the lowest states are too close to rank with confidence."]}, "run_times": {"this_property": ["r²SCAN+rVV10 single point with electric field gradients, 2 runs (8 atoms, spin-polarised): 36 s (840 k-points) and 3.2 min (1,782 k-points) on 16 vCPUs.", "r²SCAN+rVV10 single point (8 atoms, 384 k-points, spin-polarised): 52 s on 16 vCPUs (Intel Xeon).", "Together these used 75 vCPU-minutes."]}}